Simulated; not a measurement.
{"formula": "SrCr3(P2O7)2", "space_group": "P2_1/c", "property": "band gap", "method": {"name": "HSE06, without phonons or spin–orbit coupling", "program": "dft", "known_error": "In our tests on 44 magnetic insulators of 3d metals, HSE06 missed the measured gap, mostly an edge of absorption, by 0.7 eV on average, and was usually too wide."}, "notes": ["Whether the gap is direct is judged in the zone of the magnetic cell, which is twice as large as the crystal's primitive cell and folds its bands.", "Excitations within a partly filled d shell can absorb light far below this gap.", "The remaining notes are on the crystal's structure and ground state.", "r²SCAN+U can choose the wrong magnetic order, or give one to a crystal that really has none."], "values": {"band_gap_eV": 3.85, "gap_type": "direct", "least_direct_gap_eV": 3.85, "sizes_of_the_largest_moments_within_atomic_spheres_μB": {"Cr": 3.18}}, "structure": {"cell": {"a": 7.429, "b": 8.142, "c": 9.683, "beta": 111.21}, "sites": [["Sr", "2a", 0, 0, 0], ["Cr", "2b", 0.5, 0, 0], ["Cr", "4e", 0.3067, 0.1213, 0.4766], ["P", "4e", 0.1097, 0.0286, 0.7035], ["P", "4e", 0.4, 0.7219, 0.1944], ["O", "4e", 0.0931, 0.491, 0.8013], ["O", "4e", 0.1214, 0.1492, 0.588], ["O", "4e", 0.1918, 0.6458, 0.1757], ["O", "4e", 0.231, 0.0822, 0.8622], ["O", "4e", 0.3451, 0.6175, 0.6086], ["O", "4e", 0.4949, 0.6014, 0.1225], ["O", "4e", 0.5037, 0.7391, 0.3598]], "relaxed_in": "r²SCAN+U (U = 1 eV on Cr)", "starting_structure": "a guess, made by putting other elements into a known structure and scaling its cell"}, "ground_state": {"method": "r²SCAN+U", "program": "dft", "energy_above_hull_meV_per_atom": 42, "band_gap_eV": 1.93, "magnetic_order": "antiferromagnetic"}, "run_times": {"this_property": ["HSE06 single point with band energies (88 atoms, 4 k-points, bands at 1 k-point, spin-polarised): 73 s on 32 vCPUs (AMD EPYC)."]}}